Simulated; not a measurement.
{"material": "amorphous Ta₀.₉Hf₀.₁O₂.₄₅ on Si₃Ge", "family": "amorphous insulators on silicon, germanium and other cubic channels", "design": {"channel": "Si3Ge", "host": "Ta", "guest": "Hf", "share": 0.1, "nitrogen": 0}, "what": "band alignment of amorphous Ta₀.₉Hf₀.₁O₂.₄₅ and Si₃Ge(001), as the mean of 10 stacks", "method": "A stack is periodic, with two abrupt interfaces on Si₃Ge(001), and has no native oxide, interlayer, hydrogen or fixed charge. The insulator has just enough extra anions to take the electrons of the faces' cut bonds. The channel is an unstrained, ordered cell of eight atoms, and not a random alloy. The insulator was melted and quenched between the faces by the learned potential PET-MAD, with every mass set to 25 u, under restraints that keep the channel whole, its back bonds free of anions, the anions apart and the film unpolarised. Then r²SCAN relaxed it for up to about eight steps at one k-point, with the channel's inner planes held, and lined up the two sides by the potentials at their atoms. The insulator's edges are medians over 6 cells of the glass alone, which PET-MAD quenched and r²SCAN relaxed. They are from PBE0 with 1/ε∞ of exact exchange, in one snapshot of PET-MAD's zero-point and 300 K vibrations. The channel's edges are HSE06's at r²SCAN's lattice, with the valence edge raised as spin–orbit coupling raises r²SCAN's. The code is our DFT code, but for the channel's lattice and spin–orbit shift and the glass's ε∞, which are VASP's. The optical permittivity is from r²SCAN in VASP.", "check_against_measurements": {"summary": "This method failed its check, against internal photoemission from one group on 12 channels and photoemission from seven groups on silicon. Between channels, a change in the insulator's conduction edge over the channel's valence edge was 0.68 eV off (root mean square), where 0.5 was allowed and predicting no change gives 0.70. A change of insulator was 0.69 eV off for electrons, against 0.64, and 0.87 for holes, against 0.92. Without silica, both were about twice as far off as predicting no change. Against internal photoemission, the conduction edges of insulators other than silica lay 0.5 eV too low on silicon, on average, and 0.5 eV too high on germanium. Barriers for holes were 0.7 eV too high on average, and Al₂O₃'s and HfO₂'s on silicon 0.9 to 2.3 eV too high. Nine of the alloy channels weren't compared, SiGe among them. The channel's gap, which the barrier for electrons subtracts, is unchecked, as are the density, the permittivity and the bonds.", "properties": {}}, "caveats": ["The potential feels no long-range field, and it sets where the ions near the interface end up, and so the interface's dipole. Melting eight pairs again in r²SCAN moved their mean barriers by up to 0.7 eV, and the standard errors leave that out.", "A stack has a gap if r²SCAN gives it over 0.3 eV at its one k-point. The others are averaged in, and the mean is unsound if they are the majority.", "By our own rule, a cell is partly crystallised if its cations' strongest Bragg peak is over half a perfect crystal's. Glassy ones have 0.15 to 0.4 of it, and some lie between.", "The hybrid's gaps of these glasses can miss those of real films by about 2 eV either way. Silica's is 9.9 eV against a measured 8.9 (Afanas'ev and Stesmans, 2000)."], "against_photoemission": "This very pair wasn't compared. In the check's Ta₂O₅ on Si, the barrier for holes is 0.53 eV above one group's measured value. This design may miss by another amount.", "percent_of_stacks_with_a_gap": 100.0, "channel_gap_ev": 0.915, "values": {"electron_barrier_ev": 0.896, "hole_barrier_ev": 3.814, "insulator_gap_ev": 5.625, "density_g_cm3": 7.038, "optical_permittivity": 3.941}, "standard_errors_of_sampling": {"electron_barrier_ev": 0.138, "hole_barrier_ev": 0.138, "insulator_gap_ev": 0.121, "density_g_cm3": 0.142, "optical_permittivity": 0.052}, "standard_deviation_between_stacks_ev": 0.37, "with_the_glass_edges_from": {"r2scan": {"electron_barrier_ev": 0.239, "hole_barrier_ev": 2.833}, "hse06": {"electron_barrier_ev": 0.624, "hole_barrier_ev": 3.519}, "dielectric_dependent_pbe0_at_rest": {"electron_barrier_ev": 0.995, "hole_barrier_ev": 3.953}}, "partly_crystallised_but_counted_with_the_rest": {"stacks": "0 of 10", "cells_of_the_glass": "0 of 6"}, "definitions": "The barrier for holes is the channel's valence edge less the insulator's, and that for electrons is the insulator's conduction edge less the channel's. By our own rule, the glass's valence edge passes over one filled level for every 20 anions, which in oxides usually puts it 0.2 to 0.7 eV under the highest, and with nitrogen can put it further. Its conduction edge passes over up to as many empty levels that are spread over fewer than ten atoms.", "run_times": ["r²SCAN and HSE06 on the channel's crystal in our DFT code (8 atoms): 120 s on 16 vCPUs (Intel Xeon).", "melt, quench and vibrations of the glass with PET-MAD, 6 runs (100 atoms): 1,590 to 1,985 s each on 4 vCPUs (AMD EPYC).", "r²SCAN relaxation of the glass in our DFT code, 6 runs (100 atoms): 165 to 435 s each on 16 vCPUs (AMD EPYC, Intel Xeon).", "levels of the glass in our DFT code, once with HSE06 and twice with dielectric-dependent PBE0, 6 runs (100 atoms): 236 to 501 s each on 16 vCPUs (AMD EPYC).", "melt and quench of the insulator on the channel with PET-MAD, 10 runs (211 atoms): 512 to 1,858 s each on 16 vCPUs (AMD EPYC, Intel Xeon).", "r²SCAN relaxation of the stack in our DFT code, 10 runs (211 atoms): 133 to 450 s each on 16 vCPUs (AMD EPYC, Intel Xeon)."]}